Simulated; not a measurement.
{"formula": "Sr2AuGe", "space_group": "P4/mmm", "property": "relaxed structure and formation energy", "method": {"name": "r²SCAN", "program": "our DFT code", "known_error": "On alloys and other crystals with few anions or none in our tests, it missed measured formation enthalpies by 0.05 eV per atom and volumes by 1.5% on average. Its competing phases and elements may have used any of our builds. Put on one zero, their energies agreed within 0.13 meV per atom in nine of ten, but about one magnetic run in fifty ended in another state."}, "notes": ["A learned potential took the relaxation's first steps, and DFT finished it. No distortion of lower symmetry was looked for, except any that an order of spins or orbitals brings, so the crystal may be unstable against one.", "The values with spin–orbit coupling rest on a further run, with no atom moved. All the others leave it out. In our tests on six compounds, our DFT code and VASP differed by 0.01 eV per atom on average in the coupling's effect on the formation energy.", "The hull is built from a list of measured and predicted phases of these elements, in the same method. Most of those were relaxed by a learned potential and then loosely by DFT, which in a few left the potential's cell as it was.", "In our tests the cohesive energies of 22 transition metals missed by 0.4 eV per atom on average, and a compound carries its elements' errors in proportion.", "The states at the Fermi level are averaged over about 0.1 eV.", "The formation energy is relative to fcc Sr (ferromagnetic in r²SCAN, unlike the real metal; the moments lower that metal by about 8 meV per Sr atom), fcc Au and diamond Ge.", "Our list of phases has no other structure of this formula, so none was compared."], "structure": {"cell": {"a": 5.526, "c": 3.66}, "sites": [["Sr", "2e", 0, 0.5, 0.5], ["Au", "1a", 0, 0, 0], ["Ge", "1c", 0.5, 0.5, 0]], "relaxed_in": "r²SCAN", "before_relaxation": {"source": "a calculated one from the Alexandria database", "space_group": "P4/mmm", "cell": {"a": 5.536, "c": 3.726}, "sites": [["Sr", "2e", 0, 0.5, 0.5], ["Au", "1a", 0, 0, 0], ["Ge", "1c", 0.5, 0.5, 0]]}}, "values": {"formation_energy_eV_per_atom": -0.665, "energy_above_hull_meV_per_atom": 106, "cohesive_energy_eV_per_atom": 3.39, "band_gap_eV": 0.0, "states_at_fermi_level_per_eV_per_atom": 0.47, "unenhanced_sommerfeld_coefficient_mJ_per_K2_per_mol_of_atoms": 1.1, "density_g_per_cm3": 6.61, "volume_Å3_per_atom": 27.94, "magnetic_order": "none", "formation_energy_with_spin_orbit_eV_per_atom": -0.654, "band_gap_with_spin_orbit_eV": 0.0, "states_at_fermi_level_with_spin_orbit_per_eV_per_atom": 0.46, "dimensions_of_bonding": 3, "is_polar": false, "nearest_neighbours_Å": {"Sr–Au": 3.31, "Sr–Ge": 3.31}, "neighbours": {"Sr": "4 Au at 3.31 Å, 4 Ge at 3.31 Å and 6 Sr (2 at 3.66 and 4 at 3.91 Å)", "Au": "8 Sr at 3.31 Å", "Ge": "8 Sr at 3.31 Å"}, "shortest_distances_of_other_pairs_Å": {"Au–Au": 3.66, "Ge–Ge": 3.66, "Au–Ge": 3.91}, "lowest_mixture_of_other_formulas": [{"formula": "SrAu", "space_group": "P2_1/m", "share_of_atoms": 0.5, "formation_energy_eV_per_atom": -0.822, "structure_is_from": "the Materials Project"}, {"formula": "SrGe", "space_group": "Cmcm", "share_of_atoms": 0.5, "formation_energy_eV_per_atom": -0.721, "structure_is_from": "the Materials Project"}], "energy_above_that_mixture_meV_per_atom": 106}, "notes_on_the_results": {"notes": ["No lower state came from starting with parallel or opposed spins."]}, "run_times": {"relaxation_and_ground_state": ["The learned potential PET-MAD, first guess at the structure, which DFT may not use (4 atoms): 11 s on 4 vCPUs (Intel Xeon).", "Our DFT code, r²SCAN single point, 10 runs: from 7 s (4 atoms, 384 k-points, light settings) to 28 s (8 atoms, 160 k-points, spin-polarised, light settings) on 4 vCPUs (Intel Xeon), summing to 2.5 min.", "Our DFT code, r²SCAN relaxation (4 atoms, 320 k-points, 5 steps): 16 s on 4 vCPUs (Intel Xeon).", "Our DFT code, r²SCAN relaxation (4 atoms, 1,944 k-points, 5 steps): 12 s on 16 vCPUs (Intel Xeon).", "Our DFT code, r²SCAN single point with band energies (4 atoms, 384 k-points, bands at 193 k-points): 16 s on 4 vCPUs (Intel Xeon).", "Our DFT code, r²SCAN single point with density of states (4 atoms, 1,458 k-points): 30 s on 4 vCPUs (Intel Xeon).", "Our DFT code, r²SCAN+SOC single point with density of states (4 atoms, 1,458 k-points): 22 s on 16 vCPUs (Intel Xeon).", "Together these used 24 vCPU-minutes."]}}